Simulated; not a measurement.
{"material": "amorphous SiO₂/largely crystalline HfO₂ with an oxide layer of 75% Ra and 25% Dy", "family": "dipole layers between amorphous silica and largely crystalline hafnia", "design": {"dopant": "Ra", "codopant": "Dy", "share": 25}, "added_cations_1e14_per_cm2": {"Dy": 1.81, "Ra": 5.44}, "method": "Learned potentials made this structure. NEP89 quenched the two films, and PET-MAD relaxed them, and then, with every mass set to 25 u, melted the middle of the stack at 5000 K, held it at 3200 K for 4.5 ps, cooled it to 1400 K in 9 ps and then to 100 K, and relaxed it. r²SCAN in our DFT code at 500 eV (PAW, Γ point, dipole correction) then relaxed it for up to 12 steps, towards 0.12 eV/Å. Atoms tagged 0 stayed where the potentials put them, and those tagged 2 moved as one body. The undoped stacks' and crystalline oxides' values were calculated beforehand in our DFT code, with the same PAW files. A threshold shift is the vacuum step of a blank, which is the same stack with a layer of HfO₂, less this stack's. The learned potential is poor for open 4f shells, so it melted Y in place of Dy, and only the DFT relaxation tells the two apart. There Dy is trivalent, with its 4f electrons held in the core, so their levels are left out of the gap.", "check_against_measurements": "This method missed its check: for six elements, differences between mean shifts were 0.32 V off, where 0.25 was allowed and predicting no change gives 0.44. That supports a large change's direction, and not its size. The other quantities are unchecked. Measured with Dy alone, in other stacks: about −0.25 V from a 1 nm cap, of which an unknown share reached the interface (Van Elshocht et al., Journal of Vacuum Science and Technology B 27, 209, 2009). No measured shift was compared for Ra.", "limits": "There is no silicon channel, gate metal or fixed charge, and the layer was put at the interface by hand. The potentials have no explicit long-range electrostatics. PET-MAD's energies favour large dipoles more than r²SCAN's do, so it probably exaggerates differences between layers. The slab's free faces can set its gap. The melt's height is fixed by an assumed volume for each oxide, which the added thickness mostly repeats.", "note": "This is one small glass. Its step scatters from glass to glass by 0.6 to 1.2 V, depending on the layer, so only the mean of many is a prediction. A state's shares are as our DFT code divides it among the atoms, and another division would give other shares.", "caution": "Some of these results are doubtful; see the notes after them.", "zero_of_the_shifts": "The blank only adds HfO₂ to HfO₂, which should shift nothing, yet its vacuum step lies 0.26 ± 0.05 V from that of the stack with no layer, for an unknown cause. So the zero of these shifts is unsure by about that much, and those from the blank were mostly more negative than the measured ones.", "threshold_shift_of_all_cells_V": {"mean": -1.025, "standard_error": 0.08, "cells": 124, "mean_from_the_stack_with_no_layer": -0.768}, "r2SCAN": {"vacuum_step_hafnia_less_silica_eV": -1.695, "slab_gap_eV": 3.785, "highest_filled_state_shares": {"O": 0.94, "Si": 0.04, "Hf": 0.0, "Dy": 0.0, "Ra": 0.02}, "lowest_empty_state_shares": {"O": 0.39, "Si": 0.0, "Hf": 0.61, "Dy": 0.0, "Ra": 0.0}, "threshold_shift_V": 0.465, "largest_force_left_eV_per_angstrom": 2.001, "dopants": {"Dy": {"effective_coordination_number": 5.38, "oxygen_bond_angstrom": 2.239, "share_of_its_oxygens_on_Si": 0.0, "share_of_its_oxygens_on_Hf": 0.91}, "Ra": {"effective_coordination_number": 5.4, "oxygen_bond_angstrom": 2.79, "share_of_its_oxygens_on_Si": 0.42, "share_of_its_oxygens_on_Hf": 0.58}}, "Si_O_Si_bridges": 45, "oxygens_on_one_Si": 6, "O_O_bonds": 0}, "structure_from_the_learned_potentials": {"cell_angstrom": [10.5, 10.5, 30.0], "elements": "O Si O O Si Si O O O O O Si O Si O Si O O Si O O O O Si Si O Si O Si O Si O O O Si Si O O Si O O O Si O Si O Si Si Si O O O Si Si O O O Si O O O O O O O Si O O O O O O O O O Hf Hf O O O O O O O O Hf O O O O O O O Hf O O O O O O Hf Hf O O O O Hf O Hf Hf O O O Hf Hf O O O O Hf O O O Hf O Hf O O O Hf Hf Hf O Hf O Hf O Hf Hf Hf Hf O O Hf Dy Ra O O Ra O O O O O Ra O Ra Dy Ra O Ra", "tags": "10000011001001100010110110111100101010111001000100110000111000100000101021221112222212211222121221111221111112211112122111212222222222111122111111111111111111111", "positions_angstrom": [[8.346, 9.385, 9.664], [5.124, 1.172, 6.258], [5.323, 3.706, 8.596], [8.865, 1.651, 5.961], [7.66, 2.62, 6.48], [10.136, 1.412, 6.931], [2.916, 2.726, 11.896], [1.42, 9.574, 10.1], [8.237, 4.099, 6.227], [4.528, 6.225, 8.602], [10.023, 9.374, 11.758], [8.641, 9.618, 8.088], [7.549, 8.554, 5.236], [2.914, 1.107, 12.035], [3.481, 0.42, 10.642], [0.167, 6.698, 8.622], [8.772, 8.165, 7.386], [3.753, 8.69, 9.063], [2.861, 9.985, 9.441], [9.89, 0.076, 7.809], [8.879, 3.366, 10.416], [0.277, 7.197, 12.736], [0.75, 8.021, 7.826], [9.963, 7.775, 11.429], [0.438, 10.482, 11.002], [2.434, 0.303, 8.121], [7.334, 8.563, 10.694], [8.385, 7.421, 11.359], [2.253, 3.906, 11.005], [3.316, 4.41, 9.968], [5.025, 7.752, 8.646], [9.002, 6.321, 5.417], [6.136, 1.832, 10.297], [10.246, 2.674, 7.959], [8.633, 4.009, 11.879], [6.013, 2.256, 8.792], [9.92, 4.879, 12.26], [3.163, 4.462, 7.198], [10.143, 2.644, 9.629], [7.873, 5.316, 14.783], [6.848, 9.314, 11.996], [3.552, 1.296, 5.877], [1.809, 5.321, 6.896], [7.234, 4.832, 12.162], [9.44, 5.14, 6.446], [1.423, 5.681, 8.449], [2.34, 0.419, 6.512], [7.161, 4.304, 13.771], [8.935, 7.883, 5.777], [7.305, 10.165, 7.363], [1.315, 0.685, 12.181], [1.004, 5.331, 14.438], [4.047, 4.688, 8.59], [1.264, 8.144, 6.276], [5.156, 1.198, 7.896], [0.493, 4.634, 6.176], [6.189, 7.896, 9.77], [0.705, 5.594, 12.899], [10.121, 1.122, 10.224], [9.471, 5.82, 7.923], [0.996, 1.225, 6.106], [10.416, 8.448, 5.373], [1.943, 5.165, 11.976], [2.024, 6.709, 6.03], [6.22, 2.295, 5.768], [6.49, 9.203, 6.315], [7.465, 2.416, 8.084], [5.609, 8.139, 7.17], [0.077, 7.088, 10.148], [2.268, 9.375, 5.989], [0.953, 3.356, 10.23], [5.518, 10.246, 5.58], [4.326, 5.025, 24.714], [2.939, 4.89, 20.894], [6.81, 10.274, 22.946], [8.285, 3.275, 24.333], [1.645, 6.484, 16.029], [7.556, 8.298, 16.849], [1.536, 5.047, 17.315], [1.56, 3.271, 22.948], [4.328, 8.523, 24.711], [6.807, 3.276, 22.951], [9.533, 3.283, 22.746], [4.328, 1.524, 24.711], [10.206, 8.534, 20.877], [5.695, 5.025, 23.241], [4.286, 10.276, 22.754], [5.682, 3.298, 19.105], [8.191, 1.812, 20.516], [1.56, 6.771, 22.95], [1.886, 1.519, 24.761], [9.58, 1.527, 24.7], [5.038, 0.222, 18.83], [0.447, 5.022, 23.233], [0.198, 3.256, 19.04], [7.14, 8.526, 24.762], [1.885, 5.019, 24.763], [0.207, 1.477, 21.051], [4.835, 8.51, 20.942], [5.475, 1.509, 21.095], [1.562, 4.956, 19.335], [0.45, 8.52, 23.23], [4.282, 6.777, 22.755], [5.483, 5.053, 21.138], [7.747, 6.999, 19.466], [10.328, 0.004, 18.788], [6.625, 1.368, 19.223], [2.824, 3.334, 18.938], [8.625, 6.758, 17.521], [0.45, 1.521, 23.23], [7.141, 1.524, 24.761], [7.73, 4.995, 17.639], [7.726, 10.077, 19.443], [9.307, 10.452, 20.576], [4.128, 3.241, 20.595], [1.886, 8.523, 24.761], [2.438, 10.042, 19.498], [6.809, 6.774, 22.951], [1.563, 10.272, 22.945], [9.298, 6.616, 20.661], [5.895, 3.504, 14.286], [5.053, 6.243, 18.893], [9.579, 5.027, 24.707], [9.547, 3.238, 20.688], [9.58, 8.523, 24.702], [8.286, 6.773, 24.334], [4.28, 3.28, 22.756], [9.533, 6.776, 22.746], [7.138, 5.024, 24.764], [3.031, 3.27, 24.34], [8.286, 10.273, 24.331], [5.698, 1.524, 23.239], [9.536, 10.275, 22.746], [3.033, 10.271, 24.337], [8.217, 4.773, 20.635], [6.644, 5.112, 19.382], [2.93, 1.63, 20.748], [4.082, 6.618, 20.645], [3.032, 6.77, 24.34], [5.698, 8.525, 23.239], [4.098, 10.42, 20.588], [10.263, 6.56, 18.883], [0.232, 5.073, 21.053], [1.585, 1.531, 19.065], [8.608, 10.265, 17.241], [8.286, 8.033, 14.195], [3.586, 6.327, 15.835], [3.665, 0.689, 13.363], [4.188, 3.787, 16.328], [7.575, 1.638, 17.48], [1.886, 8.372, 16.813], [8.366, 3.078, 13.256], [1.789, 1.405, 17.147], [9.428, 10.317, 15.32], [9.39, 3.404, 16.195], [10.024, 6.999, 16.17], [4.74, 8.287, 17.308], [1.089, 8.528, 18.855], [6.237, 1.202, 12.583], [2.424, 6.929, 19.52], [1.478, 10.378, 15.066]]}, "structure_after_r2SCAN": {"cell_angstrom": [10.5, 10.5, 30.0], "elements": "O Si O O Si Si O O O O O Si O Si O Si O O Si O O O O Si Si O Si O Si O Si O O O Si Si O O Si O O O Si O Si O Si Si Si O O O Si Si O O O Si O O O O O O O Si O O O O O O O O O Hf Hf O O O O O O O O Hf O O O O O O O Hf O O O O O O Hf Hf O O O O Hf O Hf Hf O O O Hf Hf O O O O Hf O O O Hf O Hf O O O Hf Hf Hf O Hf O Hf O Hf Hf Hf Hf O O Hf Dy Ra O O Ra O O O O O Ra O Ra Dy Ra O Ra", "tags": "10000011001001100010110110111100101010111001000100110000111000100000101021221112222212211222121221111221111112211112122111212222222222111122111111111111111111111", "positions_angstrom": [[8.331, 9.387, 9.657], [5.124, 1.172, 6.258], [5.323, 3.706, 8.596], [8.865, 1.651, 5.961], [7.66, 2.62, 6.48], [10.136, 1.412, 6.931], [2.862, 2.682, 11.893], [1.393, 9.558, 10.075], [8.237, 4.099, 6.227], [4.528, 6.225, 8.602], [9.997, 9.315, 11.745], [8.641, 9.618, 8.088], [7.549, 8.554, 5.236], [2.821, 1.065, 12.097], [3.435, 0.371, 10.709], [0.167, 6.698, 8.622], [8.772, 8.165, 7.386], [3.753, 8.69, 9.063], [2.846, 9.979, 9.454], [9.89, 0.076, 7.809], [8.76, 3.25, 10.379], [0.164, 7.095, 12.729], [0.75, 8.021, 7.826], [9.93, 7.729, 11.401], [0.398, 10.439, 10.987], [2.434, 0.303, 8.121], [7.336, 8.515, 10.647], [8.374, 7.342, 11.231], [2.208, 3.841, 10.974], [3.271, 4.364, 9.94], [5.025, 7.752, 8.646], [9.002, 6.321, 5.417], [6.142, 1.819, 10.29], [10.246, 2.674, 7.959], [8.5, 3.922, 11.832], [6.013, 2.256, 8.792], [9.72, 4.945, 11.913], [3.163, 4.462, 7.198], [10.073, 2.598, 9.626], [7.9, 4.988, 15.015], [6.794, 9.162, 11.974], [3.552, 1.296, 5.877], [1.809, 5.321, 6.896], [7.151, 4.754, 12.355], [9.44, 5.14, 6.446], [1.423, 5.681, 8.449], [2.34, 0.419, 6.512], [7.199, 4.032, 13.904], [8.935, 7.883, 5.777], [7.305, 10.165, 7.363], [1.228, 0.641, 12.195], [0.522, 4.957, 14.178], [4.047, 4.688, 8.59], [1.264, 8.144, 6.276], [5.156, 1.198, 7.896], [0.493, 4.634, 6.176], [6.2, 7.851, 9.732], [0.479, 5.459, 12.728], [10.077, 1.07, 10.205], [9.471, 5.82, 7.923], [0.996, 1.225, 6.106], [10.416, 8.448, 5.373], [1.805, 5.096, 11.918], [2.024, 6.709, 6.03], [6.22, 2.295, 5.768], [6.49, 9.203, 6.315], [7.465, 2.416, 8.084], [5.609, 8.139, 7.17], [0.129, 7.104, 10.139], [2.268, 9.375, 5.989], [0.893, 3.291, 10.223], [5.518, 10.246, 5.58], [3.53, 3.971, 24.416], [2.212, 3.87, 20.587], [6.014, 9.22, 22.648], [7.489, 2.22, 24.035], [1.323, 5.65, 15.886], [7.027, 7.282, 16.49], [0.975, 4.084, 17.014], [0.764, 2.217, 22.649], [3.532, 7.469, 24.412], [6.011, 2.221, 22.653], [8.737, 2.229, 22.448], [3.532, 0.47, 24.413], [9.471, 7.476, 20.581], [4.899, 3.971, 22.943], [3.49, 9.222, 22.456], [5.004, 2.231, 18.8], [7.482, 0.78, 20.167], [0.764, 5.717, 22.652], [1.09, 0.465, 24.463], [8.784, 0.472, 24.401], [4.307, -0.846, 18.562], [-0.349, 3.968, 22.934], [-0.512, 2.216, 18.765], [6.344, 7.471, 24.464], [1.089, 3.965, 24.464], [-0.522, 0.456, 20.786], [4.118, 7.456, 20.666], [4.743, 0.448, 20.808], [0.838, 3.946, 19.031], [-0.346, 7.466, 22.932], [3.486, 5.722, 22.457], [4.755, 3.997, 20.837], [7.1, 5.938, 19.005], [9.656, -1.012, 18.537], [5.909, 0.294, 18.923], [2.125, 2.291, 18.675], [8.048, 5.658, 17.046], [-0.346, 0.466, 22.932], [6.345, 0.469, 24.463], [7.128, 3.844, 17.399], [7.041, 9.004, 19.172], [8.618, 9.39, 20.283], [3.429, 2.215, 20.276], [1.09, 7.468, 24.463], [1.662, 8.998, 19.248], [6.013, 5.72, 22.653], [0.767, 9.218, 22.646], [8.587, 5.576, 20.3], [5.973, 3.195, 14.407], [4.362, 5.175, 18.593], [8.783, 3.972, 24.409], [8.798, 2.22, 20.391], [8.784, 7.469, 24.404], [7.49, 5.718, 24.036], [3.484, 2.226, 22.458], [8.737, 5.721, 22.447], [6.342, 3.97, 24.466], [2.235, 2.216, 24.042], [7.491, 9.219, 24.033], [4.902, 0.47, 22.941], [8.74, 9.221, 22.447], [2.237, 9.216, 24.039], [7.485, 3.759, 20.374], [5.993, 4.07, 19.027], [2.226, 0.599, 20.487], [3.367, 5.567, 20.306], [2.236, 5.716, 24.042], [4.902, 7.471, 22.941], [3.332, 9.356, 20.287], [9.624, 5.344, 18.616], [-0.497, 4.008, 20.794], [0.885, 0.488, 18.843], [8.024, 9.188, 17.033], [7.959, 7.568, 13.965], [3.209, 5.312, 15.649], [3.531, 0.657, 13.45], [3.78, 2.814, 16.095], [6.82, 0.454, 17.172], [1.783, 7.556, 16.573], [8.403, 2.954, 13.208], [1.025, 0.484, 16.909], [8.946, 9.758, 15.212], [9.042, 2.05, 16.101], [9.816, 6.666, 16.456], [4.387, 7.318, 17.103], [0.394, 7.469, 18.301], [6.122, 1.035, 12.602], [1.704, 5.929, 19.2], [1.101, 9.553, 14.832]]}, "notes_on_the_results": {"known_limit": "Where our DFT code holds a lanthanide's 4f shell in the core, it uses pslibrary's PAW files with an added f projector. That projector was set by agreement with VASP, so a repeat in VASP isn't wholly independent. "}, "run_times": ["melt and quench of 2 cells with the learned potential PET-MAD, 64 runs (161 atoms): 2,037 to 5,938 s each on 4 vCPUs (AMD EPYC, Intel Xeon).", "r²SCAN relaxation in our DFT code, 127 runs (161 atoms): 320 to 2,757 s each on 16 vCPUs (AMD EPYC, Intel Xeon).", "HSE06 single point in our DFT code, 4 runs (161 atoms): 553 to 1,303 s each on 16 vCPUs (AMD EPYC, Intel Xeon)."]}